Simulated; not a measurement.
{"formula": "C7H12N2O3", "space_group": "P-1", "property": "band gap under pressure", "method": {"name": "r²SCAN+rVV10, from cells of slightly less and more volume with the shape and atoms relaxed, at 0 K", "program": "dft", "known_error": "In our tests of r²SCAN on nine mostly stiff crystals without moments, the gap's dE/d ln V was on average 1.0 eV from the measured one and its dE/dP 7 meV per GPa, though a soft crystal's error per GPa can be many times that."}, "notes": ["Its molecules, chains or layers are only weakly bound to one another, so the modulus, and any slope per GPa, is rough.", "The remaining notes are on the crystal's structure and ground state.", "In a crystal of molecules, the gap in r²SCAN+rVV10 was typically 35 to 45% narrower than by G₀W₀ in our tests."], "values": {"gap_slope_with_pressure_meV_per_GPa": 138, "gap_slope_with_log_volume_eV": -1.93, "least_direct_gap_slope_with_log_volume_eV": -1.93, "hydrostatic_bulk_modulus_GPa": 14.0}, "structure": {"cell": {"a": 7.291, "b": 7.511, "c": 7.874, "alpha": 89.56, "beta": 100.15, "gamma": 110.52}, "sites": [["C", "2i", 0.0779, 0.2235, 0.3628], ["C", "2i", 0.0831, 0.8016, 0.177], ["C", "2i", 0.2771, 0.696, 0.932], ["C", "2i", 0.2972, 0.8159, 0.2323], ["C", "2i", 0.3467, 0.5826, 0.6647], ["C", "2i", 0.4079, 0.2692, 0.0617], ["C", "2i", 0.4218, 0.2006, 0.9066], ["H", "2i", -0.0107, 0.6596, 0.1213], ["H", "2i", 0.0287, 0.8287, 0.2908], ["H", "2i", 0.0694, 0.9057, 0.0826], ["H", "2i", 0.1643, 0.0501, 0.5129], ["H", "2i", 0.1198, 0.6658, 0.881], ["H", "2i", 0.208, 0.5998, 0.6052], ["H", "2i", 0.2852, 0.2829, 0.1136], ["H", "2i", 0.3095, 0.1306, 0.7956], ["H", "2i", 0.3071, 0.7117, 0.3273], ["H", "2i", 0.3283, 0.4325, 0.6674], ["H", "2i", 0.3917, 0.9581, 0.2878], ["H", "2i", 0.4655, 0.655, 0.5947], ["O", "2i", 0.1003, 0.873, 0.6235], ["O", "2i", 0.1307, 0.3657, 0.2748], ["O", "2i", 0.225, 0.1685, 0.45], ["N", "2i", 0.3807, 0.775, 0.0869], ["N", "2i", 0.4031, 0.6685, 0.8403]], "relaxed_in": "r²SCAN+rVV10", "starting_structure": "a measured one from the Crystallography Open Database"}, "ground_state": {"method": "r²SCAN+rVV10", "program": "dft", "energy_above_hull_meV_per_atom": 149, "band_gap_eV": 4.31, "magnetic_order": "none"}, "notes_on_the_results": {"notes": ["With 2% less and more volume (steps of 0.02 in ln V), and the shape and atoms relaxed, the pressure changes by +0.30 and −0.25 GPa, which is a bulk modulus of 14.0 GPa. Each 1% of volume changes a by 0.39%, b by 0.03% and c by 0.45%, and the angles too.", "The r²SCAN+rVV10 gap changes by +39 meV when squeezed and by −39 meV when stretched, so dE/d ln V is −1.93 eV and dE/dP is 138.3 meV per GPa.", "The gap stays direct, so the least direct gap has nearly the same slope.", "The remaining notes are on the crystal's structure and ground state.", "Its volume ends 7% smaller than in the measured structure from which it began. The calculation leaves out thermal and zero-point expansion."]}, "run_times": {"this_property": ["r²SCAN+rVV10 relaxation in a fixed cell, 11 runs (48 atoms, 120 k-points): from 22 s (1 step) to 3.4 min (9 steps) on 16 vCPUs, summing to 18 min.", "r²SCAN+rVV10 single point with band energies, 3 runs (48 atoms): from 15 s to 24 s (both of those: 36 k-points, bands at 52 k-points) on 16 vCPUs (Intel Xeon), summing to 54 s.", "Together these used 5.1 vCPU-hours."]}}